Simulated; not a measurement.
{"material": "amorphous SiO₂/largely crystalline HfO₂ with an oxide layer of 75% Gd and 25% In", "family": "dipole layers between amorphous silica and largely crystalline hafnia", "design": {"dopant": "Gd", "codopant": "In", "share": 25}, "added_cations_1e14_per_cm2": {"Gd": 5.44, "In": 1.81}, "method": "Learned potentials made this structure. NEP89 quenched the two films, and PET-MAD relaxed them, and then, with every mass set to 25 u, melted the middle of the stack at 5000 K, held it at 3200 K for 4.5 ps, cooled it to 1400 K in 9 ps and then to 100 K, and relaxed it. r²SCAN in VASP at 420 eV (PAW, Γ point, dipole correction) then relaxed it for up to 12 steps, towards 0.12 eV/Å. Atoms tagged 0 stayed where the potentials put them, and those tagged 2 moved as one body. A threshold shift is the vacuum step of a blank, which is the same stack with a layer of HfO₂, less this stack's. The learned potential is poor for open 4f shells, so it melted Y in place of Gd, and only the DFT relaxation tells the two apart. There Gd is trivalent, with its 4f electrons held in the core, so their levels are left out of the gap. Our DFT code has no PAW file of Eu, Gd or Yb with 4f in the core, so VASP calculated these cells. The undoped ones are our DFT code's.", "check_against_measurements": "This method missed its check: for six elements, differences between mean shifts were 0.32 V off, where 0.25 was allowed and predicting no change gives 0.44. That supports a large change's direction, and not its size. The other quantities are unchecked. Measured with Gd alone, in other stacks: about −0.35 V from a cap of unknown dose, though +0.11 V without the gate's silicon overlayer (Caraveo-Frescas et al., Applied Physics Letters, 2012). No measured shift was compared for In.", "limits": "There is no silicon channel, gate metal or fixed charge, and the layer was put at the interface by hand. The potentials have no explicit long-range electrostatics. PET-MAD's energies favour large dipoles more than r²SCAN's do, so it probably exaggerates differences between layers. The slab's free faces can set its gap. The melt's height is fixed by an assumed volume for each oxide, which the added thickness mostly repeats.", "note": "This is one small glass. Its step scatters from glass to glass by 0.6 to 1.2 V, depending on the layer, so only the mean of many is a prediction. A state's shares are of its weight inside VASP's PAW spheres, and another division would give other shares.", "zero_of_the_shifts": "The blank only adds HfO₂ to HfO₂, which should shift nothing, yet its vacuum step lies 0.26 ± 0.05 V from that of the stack with no layer, for an unknown cause. So the zero of these shifts is unsure by about that much, and those from the blank were mostly more negative than the measured ones.", "threshold_shift_of_all_cells_V": {"mean": -0.324, "standard_error": 0.075, "cells": 127, "mean_from_the_stack_with_no_layer": -0.064}, "r2SCAN": {"vacuum_step_hafnia_less_silica_eV": -0.342, "slab_gap_eV": 3.866, "highest_filled_state_shares": {"O": 0.94, "Si": 0.0, "Hf": 0.06, "Gd": 0.0, "In": 0.0}, "lowest_empty_state_shares": {"O": 0.42, "Si": 0.03, "Hf": 0.11, "Gd": 0.12, "In": 0.33}, "threshold_shift_V": -0.829, "largest_force_left_eV_per_angstrom": 0.233, "dopants": {"Gd": {"effective_coordination_number": 5.68, "oxygen_bond_angstrom": 2.314, "share_of_its_oxygens_on_Si": 0.32, "share_of_its_oxygens_on_Hf": 0.75}, "In": {"effective_coordination_number": 4.35, "oxygen_bond_angstrom": 2.094, "share_of_its_oxygens_on_Si": 0.25, "share_of_its_oxygens_on_Hf": 0.75}}, "Si_O_Si_bridges": 43, "oxygens_on_one_Si": 10, "O_O_bonds": 0}, "structure_from_the_learned_potentials": {"cell_angstrom": [10.5, 10.5, 29.0], "elements": "O O O O O Si Si O O O O O O O Si O O Si O O O Si Si Si Si O O Si O O O Si O Si O O O O O O O Si O O O Si O Si O O Si Si O O Si O Si O O Si Si O O O Si O Si O O Si O Si Hf Hf Hf Hf Hf O O O O Hf O O Hf O Hf Hf Hf O O O O Hf O Hf O O O O O O O O O O O O O O O Hf Hf O Hf O Hf O O O Hf O Hf O O O O Hf O Hf O Hf Hf Hf O O O O O O O O O Hf O Gd In O Gd O O O Gd Gd In O O Gd O O Gd O O O", "tags": "11101111001111100001111010001011000001101101100001000001001011000110000121212121212221212211122211122221221121121221221211112211111121221221221111111111111111111111", "positions_angstrom": [[4.222, 8.654, 12.047], [2.688, 7.438, 10.273], [2.191, 4.357, 9.931], [6.349, 4.383, 5.672], [6.974, 8.866, 9.315], [3.697, 7.15, 11.531], [0.141, 7.076, 15.161], [5.035, 6.268, 11.237], [3.03, 7.819, 6.024], [0.044, 4.913, 8.403], [9.988, 0.296, 9.948], [0.752, 5.748, 14.432], [8.148, 9.778, 11.562], [7.254, 4.654, 11.173], [3.416, 10.089, 11.912], [4.617, 9.996, 6.193], [5.6, 1.878, 5.678], [1.66, 4.864, 8.459], [2.139, 3.711, 7.427], [9.942, 6.306, 16.406], [7.507, 7.269, 11.378], [4.525, 2.313, 12.813], [2.502, 8.795, 9.371], [7.954, 4.515, 5.936], [6.563, 6.062, 10.726], [3.749, 8.804, 8.373], [10.024, 2.492, 7.358], [2.183, 3.877, 5.806], [6.264, 2.669, 9.972], [4.959, 3.397, 7.752], [10.151, 0.615, 12.611], [7.638, 3.139, 10.653], [3.728, 3.622, 5.376], [8.817, 10.15, 6.073], [9.662, 0.844, 5.341], [1.021, 2.878, 5.21], [1.15, 9.013, 8.371], [3.868, 3.54, 11.879], [6.522, 6.329, 9.127], [2.187, 6.271, 7.864], [1.778, 2.161, 11.56], [2.818, 3.041, 10.686], [5.723, 0.973, 8.151], [9.489, 8.333, 9.754], [2.629, 10.003, 10.472], [6.803, 7.678, 8.223], [1.872, 5.429, 5.397], [10.202, 9.527, 8.855], [5.679, 7.827, 7.054], [2.462, 10.136, 13.229], [5.149, 3.364, 6.124], [10.038, 2.383, 5.73], [9.385, 9.998, 7.574], [8.171, 4.303, 7.552], [5.798, 0.552, 6.569], [3.696, 2.17, 9.628], [9.48, 3.697, 8.3], [8.848, 3.365, 5.19], [8.189, 1.895, 11.559], [4.233, 8.568, 6.859], [8.057, 8.552, 10.514], [8.97, 3.27, 9.736], [7.244, 10.468, 6.189], [8.555, 5.945, 5.42], [9.135, 7.288, 6.139], [9.568, 7.945, 14.366], [5.142, 2.285, 8.897], [8.223, 7.359, 7.498], [0.26, 7.228, 6.317], [1.817, 6.752, 6.352], [8.934, 8.699, 5.338], [9.164, 0.576, 11.363], [0.952, 1.417, 23.374], [5.327, 5.864, 16.564], [3.546, 3.167, 22.289], [10.449, 8.653, 19.611], [8.795, 6.667, 22.265], [3.685, 3.305, 20.148], [2.43, 4.916, 21.993], [2.191, 3.702, 16.382], [7.675, 4.918, 21.981], [7.437, 3.384, 17.695], [4.917, 3.171, 23.762], [7.359, 10.161, 23.799], [6.211, 1.415, 23.385], [9.092, 10.097, 20.187], [3.547, 6.669, 22.286], [9.876, 1.436, 19.607], [8.793, 10.167, 22.264], [2.104, 3.165, 23.81], [0.382, 0.274, 15.899], [4.047, 6.476, 20.214], [4.078, 4.897, 18.024], [6.212, 4.917, 23.382], [10.162, 3.167, 23.74], [0.956, 4.914, 23.375], [0.629, 0.146, 18.701], [3.456, 1.862, 18.014], [9.372, 6.805, 19.794], [4.956, 1.423, 21.803], [4.957, 8.417, 21.802], [7.36, 6.667, 23.796], [2.102, 6.667, 23.802], [5.062, 7.68, 17.516], [7.676, 8.416, 21.978], [10.204, 1.42, 21.784], [9.098, 4.52, 17.908], [5.37, 8.805, 14.773], [10.204, 8.421, 21.786], [6.093, 2.861, 19.158], [8.422, 3.063, 15.812], [6.213, 8.414, 23.38], [10.144, 4.791, 19.622], [7.36, 3.168, 23.798], [0.956, 8.418, 23.373], [5.638, 1.04, 15.945], [3.545, 10.17, 22.285], [4.916, 10.17, 23.757], [8.566, 1.466, 17.956], [2.101, 10.168, 23.806], [1.24, 1.401, 13.349], [3.903, 6.016, 15.193], [4.666, 1.334, 19.546], [6.671, 5.384, 18.4], [10.163, 6.668, 23.74], [4.916, 6.669, 23.762], [7.035, 6.53, 15.742], [5.457, 9.621, 16.677], [7.474, 9.028, 16.669], [1.484, 9.551, 17.104], [0.732, 2.916, 19.246], [5.146, 4.817, 19.696], [8.793, 3.168, 22.266], [2.418, 3.748, 18.429], [2.428, 1.419, 21.99], [10.204, 4.915, 21.788], [1.797, 8.38, 18.834], [2.431, 8.421, 21.992], [4.954, 4.922, 21.803], [5.856, 3.767, 16.322], [10.16, 10.173, 23.739], [7.675, 1.416, 21.987], [1.391, 8.025, 15.668], [9.03, 10.474, 16.627], [1.311, 5.353, 18.822], [8.258, 6.959, 17.564], [4.134, 2.475, 16.17], [3.359, 9.642, 16.491], [7.498, 8.404, 14.422], [0.774, 3.088, 14.145], [4.415, 0.871, 12.034], [8.147, 0.149, 14.822], [4.009, 8.426, 19.367], [10.372, 4.138, 15.913], [7.117, 1.942, 14.707], [2.907, 6.566, 12.785], [5.486, 10.261, 18.61], [3.345, 8.15, 14.516], [8.858, 3.185, 20.185], [3.477, 2.374, 14.099], [2.56, 4.686, 14.033], [9.802, 8.76, 17.658], [6.012, 2.686, 13.198], [3.499, 10.348, 20.251]]}, "structure_after_r2SCAN": {"cell_angstrom": [10.5, 10.5, 29.0], "elements": "O O O O O Si Si O O O O O O O Si O O Si O O O Si Si Si Si O O Si O O O Si O Si O O O O O O O Si O O O Si O Si O O Si Si O O Si O Si O O Si Si O O O Si O Si O O Si O Si Hf Hf Hf Hf Hf O O O O Hf O O Hf O Hf Hf Hf O O O O Hf O Hf O O O O O O O O O O O O O O O Hf Hf O Hf O Hf O O O Hf O Hf O O O O Hf O Hf O Hf Hf Hf O O O O O O O O O Hf O Gd In O Gd O O O Gd Gd In O O Gd O O Gd O O O", "tags": "11101111001111100001111010001011000001101101100001000001001011000110000121212121212221212211122211122221221121121221221211112211111121221221221111111111111111111111", "positions_angstrom": [[4.295, 8.715, 11.868], [2.682, 7.445, 10.209], [2.167, 4.336, 9.92], [6.349, 4.383, 5.672], [6.986, 8.877, 9.31], [3.74, 7.204, 11.429], [0.307, 7.26, 14.923], [5.06, 6.281, 11.188], [3.03, 7.819, 6.024], [0.044, 4.913, 8.403], [9.983, 0.3, 9.922], [0.922, 5.899, 14.259], [8.209, 9.778, 11.58], [7.299, 4.672, 11.165], [3.471, 10.158, 11.806], [4.617, 9.996, 6.193], [5.6, 1.878, 5.678], [1.66, 4.864, 8.459], [2.139, 3.711, 7.427], [10.06, 6.541, 16.163], [7.519, 7.298, 11.38], [4.587, 2.325, 12.679], [2.491, 8.819, 9.352], [7.954, 4.515, 5.936], [6.595, 6.068, 10.724], [3.749, 8.804, 8.373], [10.024, 2.492, 7.358], [2.183, 3.877, 5.806], [6.282, 2.679, 9.965], [4.959, 3.397, 7.752], [10.28, 0.626, 12.556], [7.648, 3.137, 10.673], [3.728, 3.622, 5.376], [8.817, 10.15, 6.073], [9.662, 0.844, 5.341], [1.021, 2.878, 5.21], [1.15, 9.013, 8.371], [3.908, 3.567, 11.782], [6.556, 6.332, 9.123], [2.187, 6.271, 7.864], [1.852, 2.097, 11.574], [2.796, 3.006, 10.668], [5.723, 0.973, 8.151], [9.498, 8.327, 9.745], [2.62, 10.045, 10.41], [6.803, 7.678, 8.223], [1.872, 5.429, 5.397], [10.202, 9.527, 8.855], [5.679, 7.827, 7.054], [2.583, 10.182, 13.155], [5.149, 3.364, 6.124], [10.038, 2.383, 5.73], [9.385, 9.998, 7.574], [8.171, 4.303, 7.552], [5.798, 0.552, 6.569], [3.69, 2.166, 9.584], [9.48, 3.697, 8.3], [8.848, 3.365, 5.19], [8.229, 1.894, 11.579], [4.233, 8.568, 6.859], [8.077, 8.569, 10.504], [8.963, 3.25, 9.727], [7.244, 10.468, 6.189], [8.555, 5.945, 5.42], [9.135, 7.288, 6.139], [9.793, 8.125, 14.054], [5.146, 2.287, 8.904], [8.223, 7.359, 7.498], [0.26, 7.228, 6.317], [1.817, 6.752, 6.352], [8.934, 8.699, 5.338], [9.24, 0.593, 11.372], [1.198, 1.602, 23.055], [5.569, 5.996, 16.291], [3.793, 3.352, 21.97], [10.619, 8.812, 19.314], [9.041, 6.852, 21.946], [3.9, 3.496, 19.85], [2.676, 5.101, 21.674], [2.421, 3.847, 16.123], [7.921, 5.103, 21.662], [7.654, 3.546, 17.46], [5.164, 3.356, 23.443], [7.606, 10.346, 23.48], [6.458, 1.6, 23.066], [9.35, 10.296, 19.878], [3.794, 6.854, 21.967], [10.113, 1.636, 19.31], [9.039, 10.352, 21.946], [2.35, 3.35, 23.491], [0.66, 0.485, 15.466], [4.23, 6.635, 19.904], [4.282, 5.069, 17.74], [6.458, 5.102, 23.063], [10.408, 3.352, 23.422], [1.202, 5.099, 23.056], [0.813, 0.423, 18.274], [3.641, 2.027, 17.757], [9.597, 6.995, 19.517], [5.203, 1.608, 21.484], [5.203, 8.602, 21.483], [7.607, 6.852, 23.477], [2.349, 6.852, 23.483], [5.44, 7.825, 17.257], [7.922, 8.601, 21.659], [10.45, 1.605, 21.465], [9.265, 4.715, 17.67], [5.556, 9.038, 14.527], [10.451, 8.606, 21.467], [6.287, 3.031, 18.874], [8.617, 3.226, 15.586], [6.46, 8.599, 23.061], [10.365, 4.966, 19.317], [7.606, 3.353, 23.479], [1.202, 8.603, 23.054], [5.9, 1.206, 15.721], [3.791, 10.355, 21.966], [5.162, 10.355, 23.438], [8.798, 1.638, 17.663], [2.348, 10.353, 23.487], [1.284, 1.366, 13.516], [4.119, 6.106, 14.98], [4.887, 1.506, 19.27], [6.866, 5.53, 18.122], [10.409, 6.853, 23.421], [5.162, 6.854, 23.443], [7.219, 6.711, 15.411], [5.712, 9.795, 16.421], [7.711, 9.265, 16.366], [1.691, 9.734, 16.844], [0.971, 3.128, 19.024], [5.346, 4.988, 19.406], [9.039, 3.353, 21.947], [2.64, 3.928, 18.145], [2.675, 1.604, 21.672], [10.45, 5.1, 21.469], [1.954, 8.599, 18.549], [2.677, 8.606, 21.673], [5.201, 5.107, 21.484], [6.089, 3.935, 16.079], [10.406, 10.358, 23.42], [7.922, 1.601, 21.668], [1.55, 8.207, 15.461], [9.262, 10.677, 16.326], [1.45, 5.512, 18.35], [8.362, 7.204, 17.302], [4.392, 2.637, 15.949], [3.602, 9.717, 16.394], [7.689, 8.584, 14.055], [0.878, 3.188, 13.983], [4.531, 0.893, 11.882], [8.39, 0.352, 14.545], [4.2, 8.599, 19.026], [10.565, 4.346, 15.754], [7.338, 2.126, 14.439], [2.95, 6.668, 12.685], [5.728, 10.473, 18.332], [3.544, 8.222, 14.359], [9.075, 3.358, 19.867], [3.571, 2.326, 13.981], [2.692, 4.726, 13.84], [10.017, 8.994, 17.355], [6.067, 2.784, 13.017], [3.718, 10.54, 19.948]]}, "run_times": ["melt and quench of 2 cells with the learned potential PET-MAD, 64 runs (164 atoms): 2,525 to 8,018 s each on 4 vCPUs (AMD EPYC, Intel Xeon).", "r²SCAN relaxation in VASP, 128 runs (164 atoms): 1,011 to 12,956 s each on 16 vCPUs (AMD EPYC, Intel Xeon).", "HSE06 single point in VASP, 4 runs (164 atoms): 1,352 to 2,880 s each on 16 vCPUs (AMD EPYC)."]}